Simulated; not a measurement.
{"formula": "Li6Zr6HCl18", "space_group": "P1", "property": "piezoelectric response", "method": {"name": "r²SCAN, from the Berry phases and stresses of strained cells, the Born charges and the vibrations at Γ, at 0 K, with those charges from Berry phases, and with the electronic permittivity in HSE06, in its magnetic order", "program": "dft", "known_error": "In our tests of r²SCAN on three crystals like wurtzite, d₃₃ was 2 to 20% from the measured one, and a soft crystal's coefficients, or those whose electrons' and atoms' parts largely cancel, can be much further off; none of those tests was on a magnet."}, "notes": ["Perturbation theory here doesn't take r²SCAN with spin, so the electronic permittivity, on which k² and g rest in part, is HSE06's. In our tests HSE06's electronic permittivity was 5% below the measured one in MnO, and 7 to 25% below PBEsol+U's in four oxides. The H nuclei's zero-point motion is left out, and can change the response greatly where a hydrogen bond is short or a group of atoms turns easily.", "The coefficients are the independent ones of one domain, in Voigt's notation, with x along a and y in the plane of a and b. e is for a held strain, and d for a free crystal. Both change sign in the inverted crystal.", "The remaining notes are on the crystal's structure and ground state.", "r²SCAN can choose the wrong magnetic order, or give one to a crystal that really has none."], "caution": "Some of these results are doubtful; see the notes after them.", "structure": {"cell": {"a": 8.899, "b": 9.686, "c": 9.702, "alpha": 110.86, "beta": 107.85, "gamma": 107.77}, "sites": [["Li", "1a", 0, 0, 0], ["Li", "1a", 0.0671, 0.5179, 0.693], ["Li", "1a", 0.2531, 0.372, 0.4439], ["Li", "1a", 0.3321, 0.8987, 0.1466], ["Li", "1a", 0.4472, 0.822, 0.5247], ["Li", "1a", 0.8816, 0.0698, 0.626], ["Zr", "1a", 0.4097, 0.3533, 0.8415], ["Zr", "1a", 0.504, 0.3111, 0.1606], ["Zr", "1a", 0.641, 0.6765, 0.2137], ["Zr", "1a", 0.688, 0.2208, 0.9347], ["Zr", "1a", 0.8284, 0.5843, 0.9829], ["Zr", "1a", 0.9142, 0.5366, 0.2982], ["H", "1a", 0.6702, 0.4378, 0.0778], ["Cl", "1a", 0.0349, 0.7494, 0.8838], ["Cl", "1a", 0.1045, 0.2546, 0.5785], ["Cl", "1a", 0.136, 0.7068, 0.2302], ["Cl", "1a", 0.1928, 0.1841, 0.9122], ["Cl", "1a", 0.2226, 0.635, 0.5644], ["Cl", "1a", 0.2945, 0.1443, 0.2615], ["Cl", "1a", 0.3541, 0.6056, 0.9695], ["Cl", "1a", 0.4063, 0.0852, 0.6575], ["Cl", "1a", 0.4552, 0.5494, 0.3347], ["Cl", "1a", 0.5064, 0.0332, 0.0178], ["Cl", "1a", 0.5617, 0.5028, 0.7143], ["Cl", "1a", 0.5986, 0.9395, 0.3773], ["Cl", "1a", 0.7314, 0.9541, 0.7703], ["Cl", "1a", 0.7666, 0.3929, 0.4319], ["Cl", "1a", 0.8192, 0.8592, 0.1245], ["Cl", "1a", 0.8765, 0.3454, 0.8122], ["Cl", "1a", 0.9206, 0.8065, 0.4879], ["Cl", "1a", 0.9765, 0.2883, 0.1739]], "relaxed_in": "r²SCAN", "starting_structure": "a calculated one from the Materials Project"}, "values": {"largest_longitudinal_e_C_per_m2": 0.22, "largest_longitudinal_d_pC_per_N": null, "largest_shear_d_pC_per_N": null, "size_of_hydrostatic_d_pC_per_N": 0.7, "largest_longitudinal_g_mV_m_per_N": 117, "largest_thickness_coupling_k2_percent": null, "largest_shear_thickness_coupling_k2_percent": null, "largest_clamped_film_e31f_C_per_m2": 0.33, "largest_harvesting_figure_GPa": 1.2, "e_C_per_m2": {"e11": -0.05, "e12": 0.06, "e13": -0.07, "e14": 0.02, "e15": -0.04, "e16": 0.14, "e21": -0.04, "e22": 0.07, "e23": -0.04, "e24": 0.03, "e25": -0.05, "e26": 0.13, "e31": 0.01, "e32": -0.01, "e33": -0.02, "e34": 0.03, "e35": -0.04, "e36": -0.07}, "d_pC_per_N": null}, "ground_state": {"method": "r²SCAN", "program": "dft", "energy_above_hull_meV_per_atom": 8, "magnetic_order": "ferromagnetic", "kind_of_order_is_decided_in_this_method": false}, "notes_on_the_results": {"notes": ["Elastic constants, with the atoms free and no field: C₁₁ = 60.3, C₁₂ = 14.2, C₁₃ = 13.4, C₂₂ = 38.8, C₂₃ = 13.7, C₃₃ = 38.7, C₄₄ = 12.9, C₅₅ = 15.3 and C₆₆ = 12.6 GPa, among others.", "The longitudinal e is largest in size along (x, y, z) = (0.60, 0.79, −0.11), at +0.22 C/m². Of that, +0.04 comes from the electrons with the atoms held, and +0.18 from the atoms' shifts, to which the vibration at 33 cm⁻¹ (76% Zr and 22% Cl, by kinetic energy) gives +0.11.", "The coupling k² of a plate's longitudinal thickness vibration is too unsure to count as a result, since a strain or a vibration is so soft that a small error in its stiffness would change it by more than a quarter. A shear thickness vibration's k² is too unsure to count as a result, since a small error in the forces would change it by more than a quarter.", "In a film that its substrate holds in the plane, the transverse coefficient e₃₁,f, which is the charge on its faces for a stretch in the plane, is up to 0.33 C/m² in size, with the film's normal along (x, y, z) = (0.58, 0.79, −0.17). With that normal, e₃₁,f is −0.33 C/m² for a stretch along (x, y, z) = (0.78, −0.49, 0.39), against −0.11 for one across that. Of the −0.33, −0.06 comes from the electrons with the atoms held, and −0.27 from the atoms' shifts, to which the vibration at 33 cm⁻¹ (76% Zr and 22% Cl, by kinetic energy) gives −0.19. The harvesting figure e₃₁,f²/ε is up to 1.2 GPa, with the normal along (x, y, z) = (0.56, 0.82, −0.14), where the film's relative permittivity is 10.1.", "The strain coefficients d are too unsure to count one by one, since together they would change by more than a quarter with C₁₁, C₂₂, … C₆₆ each 1 GPa stiffer and the vibrations stiffer by their likely error. Most of that change comes from the vibrations, the lowest of which is at 33 cm⁻¹. So stiffened, the largest longitudinal d would be 7.9 pC/N and the largest shear coefficient would be 12.6 pC/N. A plate's largest voltage coefficient g is less sensitive, and is 117 mV m/N in size, with the field along (x, y, z) = (0.58, 0.80, −0.15). The hydrostatic coefficient, which is the polarisation that an equal pressure on all sides gives, is less sensitive, and is 0.7 pC/N in size.", "Those oversensitive figures came out as follows: the longitudinal k² 1.4%, the shear k² 3.1%, the largest longitudinal d 10.8 pC/N and the largest shear coefficient 17.1 pC/N.", "For comparison, the crystal was relaxed again and calculated wholly in PBEsol, with a U of 3.5 eV on Zr. Its volume there is 0.9% smaller. Its gap on the k-mesh is then 1.10 eV. That gives a largest longitudinal e of 0.16 C/m² and d of 4.0 pC/N. That relaxation, and any run in PBEsol with phonons or Berry phases, count in this record's times, but not in its values.", "The remaining notes are on the crystal's structure and ground state.", "The crystal's relaxation began in space group R-3 with 31 atoms in the primitive cell, and didn't keep that symmetry.", "In r²SCAN, a gap as narrow as this crystal's is often half the real one, or less."]}, "run_times": {"this_property": ["r²SCAN finite-difference Γ-point phonons with their ground state (31 atoms, 80 k-points, spin-polarised): 5.3 h on 16 vCPUs (Intel Xeon).", "r²SCAN single point with Berry-phase polarisation, 200 runs (31 atoms, spin-polarised): from 48 s (80 k-points) to 5.3 min (5×5×5 k-mesh) on 16 vCPUs, summing to 7.7 h.", "HSE06 single point (31 atoms, 18 k-points, spin-polarised): 2.0 min on 16 vCPUs (AMD EPYC).", "HSE06 DFPT permittivity and Born charges with their ground state (31 atoms, 18 k-points, further k-points of its own for the field's response, spin-polarised): 64 min on 32 vCPUs (Intel Xeon).", "PBEsol+U single point, 2 runs (31 atoms, spin-polarised): 29 s (18 k-points) and 2.9 min (80 k-points) on 16 vCPUs (Intel Xeon).", "PBEsol+U relaxation (31 atoms, 18 k-points, spin-polarised, 9 steps): 57 s on 16 vCPUs (AMD EPYC).", "PBEsol+U single point with band energies, 2 runs (31 atoms, 80 k-points, spin-polarised): 2.9 min (bands at 37 k-points) and 4.1 min (bands at 82 k-points) on 16 vCPUs (Intel Xeon).", "PBEsol+U DFPT Γ-point phonons, permittivity and Born charges with their ground state (31 atoms, 48 k-points, 4×4×4 k-mesh for the field's response in a reduced basis, spin-polarised): 12 h on 16 vCPUs (Intel Xeon).", "PBEsol+U single point with Berry-phase polarisation, 13 runs (31 atoms, 4×4×4 k-mesh, spin-polarised): 86 s to 3.3 min each on 16 vCPUs, summing to 27 min.", "Together these used 440 vCPU-hours."]}}